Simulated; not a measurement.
{"formula": "TaFe0.25Ru0.75P", "space_group": "Pnma", "property": "random alloy", "of": {"alloy": "TaFe1-xRuxP", "x": 0.75}, "method": {"name": "r²SCAN on a special quasirandom cell of 60 atoms, at 0 K and without the entropy of mixing", "program": "The DFT code, and icet 4.0 for the arrangement", "known_error": "We have no test on such alloys, and in our tests on eight alloys of two metals, the mixing energy missed the measured or fitted one by 17 meV per atom on average, and by 48 in Cu–Au."}, "notes": ["Neither end member was found to have moments, and the cell was calculated without spin.", "r²SCAN puts the magnetic metals Cr, Fe and Co too low in energy beside many of their compounds, so one that has been made can seem unstable, most of all where that element is among its competing phases. In our tests, the formation energies of CoSb, Co₂P, Zr₂Co, HfCo₂, FeGe, FeSi and Cr₃Si lay about 0.1 to 0.2 eV per atom above measured ones, but those of Pt's alloys with Cr or Fe (CrPt₃, FePt, FePt₃ and Fe₃Pt) lay about as far below."], "values": {"mixing_energy_meV_per_atom": 12.9, "interaction_parameter_eV_per_shared_site": 0.207, "formation_energy_eV_per_atom": -0.804, "density_g_per_cm3": 12.28, "volume_Å3_per_atom": 13.6, "volume_above_vegards_law_percent": 0.3}, "structure": {"cell": {"a": 6.251, "b": 3.677, "c": 7.1}, "sites": [["Ta", "4c", 0.0239, 0.25, 0.1727], [{"Fe": 0.25, "Ru": 0.75}, "4c", 0.1441, 0.25, 0.5635], ["P", "4c", 0.2702, 0.25, 0.8761]], "relaxed_in": "r²SCAN", "starting_structure": "one between the relaxed TaFeP and TaRuP, both begun in the structure of TaFeP, which is a calculated one from the Materials Project"}, "ground_state": {"method": "r²SCAN", "program": "dft", "energy_above_hull_meV_per_atom": 13}, "notes_on_the_results": {"notes": ["The mixing energy takes the end members on the cell's own k-points, and would be 12.9 meV per atom with them on their usual meshes. In our tests on small cells of metals, the k-points left errors of up to 4 meV per atom in the mixing energy.", "The structure is the supercell's average, in TaFeP's symmetry, and the atoms lie up to 0.10 Å from its sites. A learned potential took the relaxation's first steps, and DFT finished it.", "The formation energy is relative to bcc Ta, ferromagnetic bcc Fe, hcp Ru and black P (measured enthalpies usually start from red P or else from white P, which lies higher)."]}, "run_times": {"this_property": ["r²SCAN single point, 13 runs (12 atoms): from 8 s (240 k-points, light settings) to 41 s (224 k-points, spin-polarised, light settings) on 4 vCPUs (AMD EPYC), summing to 4.3 min.", "r²SCAN single point, 8 runs (spin-polarised, light settings): from 9 s (12 atoms, 200 k-points) to 21 s (24 atoms, 120 k-points) on 16 vCPUs (AMD EPYC), summing to 2.2 min.", "r²SCAN relaxation, 7 runs (12 atoms): from 11 s (270 k-points, 6 steps) to 39 s (224 k-points, spin-polarised, 9 steps) on 16 vCPUs (AMD EPYC), summing to 3.5 min.", "r²SCAN single point with band energies, 2 runs (12 atoms, 320 k-points): 11 s (bands at 256 k-points) and 19 s (bands at 815 k-points) on 16 vCPUs (AMD EPYC).", "r²SCAN single point with band energies, 2 runs (12 atoms, 320 k-points): 13 s (bands at 15 k-points) and 18 s (bands at 22 k-points) on 4 vCPUs (AMD EPYC).", "r²SCAN single point with density of states (12 atoms, 128 k-points, 1,024-point k-mesh for the density of states): 8 s on 16 vCPUs (AMD EPYC).", "r²SCAN+SOC single point with density of states (12 atoms, 128 k-points, 1,024-point k-mesh for the density of states): 27 s on 16 vCPUs (AMD EPYC).", "r²SCAN+SOC single point with band energies (12 atoms, 128 k-points, bands at 16 k-points): 12 s on 16 vCPUs (AMD EPYC).", "The learned potential PET-MAD, first guess at the structure, which DFT may not use (12 atoms): 10 s on 4 vCPUs (AMD EPYC).", "r²SCAN single point, 5 runs (12 atoms): from 7 s (200 k-points, light settings) to 24 s (540 k-points) on 4 vCPUs (AMD EPYC), summing to 68 s.", "r²SCAN single point, 3 runs: from 28 s (12 atoms, 600 k-points) to 3.0 min (60 atoms, 120 k-points) on 16 vCPUs (AMD EPYC), summing to 4.0 min.", "r²SCAN relaxation, 2 runs: 11 s (12 atoms, 224 k-points, 7 steps) and 2.8 min (60 atoms, 48 k-points, 5 steps) on 16 vCPUs (AMD EPYC).", "r²SCAN single point with band energies, 3 runs (12 atoms, 270 k-points): from 7 s (bands at 61 k-points) to 23 s (bands at 743 k-points) on 16 vCPUs (AMD EPYC), summing to 41 s.", "r²SCAN single point with band energies (12 atoms, 270 k-points, bands at 32 k-points): 14 s on 4 vCPUs (AMD EPYC).", "The learned potential PET-MAD, relaxations of the shaken end members, with the choice of their supercell, 2 runs: 31 s (60 atoms) and 49 s (120 atoms) on 4 vCPUs (AMD EPYC).", "HSE06 single point with band energies, 2 runs (12 atoms, 108 k-points, bands at 5 k-points): 25 to 30 s each on 16 vCPUs (AMD EPYC).", "icet and the learned potential PET-MAD, search for a special quasirandom structure, and its relaxation to start DFT from (60 atoms): 33 s on 4 vCPUs (AMD EPYC).", "Together these used 4.7 vCPU-hours.", "Of these, the runs added for a random alloy's supercell (methods run: r²SCAN, a learned potential, HSE06) used 4.5 vCPU-hours.", "A calculation may also rest on runs that weren't added for it.", "Its runs, timed or not, include those on its pure end members."]}}